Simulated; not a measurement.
{"step": "Mo((CH3)3CN)2(N(CH3)2)2* → Mo((CH3)3CN)2(N(CH3)2)* + N(CH3)2*", "covered_by": "C2H5*, 6 in the cell, or 3.4 a nm²", "face": "Mo(110)", "about": "Part of a network of reactions for the thermal atomic layer deposition of Mo on itself. The slab was cut from the crystal at rev-vdW-DF2's lattice (a = 3.149 Å), and is 6.7 Å thick, with its lowest 50% of atoms held. In rev-vdW-DF2's tests of this slab with Cl, CO and an adatom, a finer k-mesh than the energies' moved an energy of adsorption by up to 0.03 eV (1.5%), a wider cell (where the site was the same) by 0.02 eV (0.8%), and more held layers by 0.02 eV (0.9%), where the percentages are of those energies' mean size. ", "method": "Plane-wave PAW DFT in our DFT code. rev-vdW-DF2 made the structures and vibrations, from starts that learned potentials proposed, and r²SCAN+rVV10, optB88-vdW and RPBE are single points on those structures. optB88-vdW is close kin to rev-vdW-DF2, so their agreement shows little. RPBE has no dispersion, so it binds large fragments too weakly, to the slab and to each other. A star marks what is adsorbed. Energies are electronic, with no zero-point energy unless they say so. PET-MAD ran with D3 dispersion. The slab is Mo100, with its lowest 50 atoms held, in a cell of 1.75 nm² by 27.5 Å, with a dipole correction. Its k-mesh is 2×2 shifted for structures and 3×3 for energies, which are extrapolated from a Gaussian smearing of 0.2 eV. Each energy had a search for lower electronic states. rev-vdW-DF2's also tested for a magnet, and the other methods have spin only where it found one. In a bond or a structure the slab's atoms are marked (s) and the layer's (l), and z is from the slab's highest atom under the layer alone. Atoms count as bonded within 1.22 times the sum of their covalent radii plus 0.1 Å, and hollows of different stacking aren't told apart. Wavenumbers are with the slab held still, so by the reduced mass the stretch of a bond to one of its atoms is too low, by up to about half where that atom is much the lighter. The layer is held still too, so the stretch of a heavy atom's bond to one of its light atoms can be several times too low. The layer's copies are spectators, and whatever the equation names is added to them. Every structure has that same count, which stay whole on the slab but are arranged anew, and its energy is taken against the layer alone, as its own search arranged it, which needn't be the lowest way. What is added can squeeze the spectators into the rest of a small cell, which can cost more than on a wide face at this coverage. Only a metal atom that is added, bare or in a complex, may bond to spectators, and not if one of its ligands is their like. Any other bond to one counts as another species, and so as another step. Whether such a layer would form, or last at a process's temperature, isn't tested here. Each reactant and product is at its lowest found, in a cell of its own with the whole layer. But Mo((CH3)3CN)2(N(CH3)2)2* was sought by landing the free molecule, so a lower form may lie behind a barrier. A path may pass through such a form, and the values still count from the given one.", "the_layer_alone_in_rev-vdW-DF2": {"copies_by_their_bonds": {"C to 1 Mo; C to 3 Mo; H to 1 Mo": 3, "C to 1 Mo; C to 3 Mo; H to 1 Mo (×2)": 2, "C to 1 Mo; C to 3 Mo; H to 1 Mo (×3)": 1}}, "search": "The learned potential PET-MAD began 18 scans and 40 guesses with the bonds half made, tried tops in 64 further arrangements of the spectators, and refined the lowest. DFT tried 2 of its lowest paths, and a lower one may exist. Moves between sites, of the spectators too, are taken to be faster than the step.", "known_errors": ["Against 15 barriers of small molecules on Ru, Rh, Ir and NiAl, derived from measurements (three are those of functionals that match molecular beams, one of them RPBE), the mean absolute error was 0.41 eV (46% of the mean size) in rev-vdW-DF2, 0.50 (55%) in r²SCAN+rVV10, 0.35 (39%) in optB88-vdW and 0.16 (18%) in RPBE. On average rev-vdW-DF2 put the 7 from the gas 0.56 eV (77%) too low, the 5 splittings on the surface 0.29 eV (31%) too low and the 3 recombinations 0.28 eV (22%) too high. In rev-vdW-DF2, 29 differences between them of over 0.2 eV (0.87 on average) were 58% off, and 86% had the right sign. So rev-vdW-DF2 missed our pass mark (0.2 eV and 25%, with differences under 50% off and 85% right in sign). RPBE met it. Trends between faces are barely tested. No measured case had a halogen, a precursor or a large ligand, or was on Mo or a silicide.", "In all 26 whole reactions that were checked against tabulated enthalpies (of metal halides, carbonyls and RuO₄), all four methods put the way from the gaseous precursor to the film too far uphill, by a mean 1.6 to 1.9 eV a molecule (47% to 57% of the mean size). Their spread doesn't show this error, and how it's shared among the steps is unknown.", "That check is of clean faces. Among spectators only two values were checked, water's binding among O on Ru and CO's barrier to burning among O on Rh (with 0.44 of a layer, against the measured 0.5), and the mean absolute error was 0.18 eV (20% of the mean size) in rev-vdW-DF2, 0.33 (37%) in r²SCAN+rVV10, 0.18 (21%) in optB88-vdW and 0.27 (30%) in RPBE. These are too few for a pass.", "A lower arrangement may exist. A fragment that is no step's reactant has seldom had such a start.", "Of 161 random states and tops on covered faces, a search twice as long from another seed found one lower by over 0.1 eV for 29 (18%), by 1.12 eV at most, and only a higher one for 25. It found one for 1 of the 2 that had none.", "In 14 random cases with no spin in the narrower cells, VASP's r²SCAN+rVV10 gave the saddles' heights over their two ends within 0.008 eV of this program's on average (1.0% of their mean size), and 0.04 eV at worst."], "outcome": "The top is a saddle that was converged on DFT's forces, with a negative curvature along its mode. DFT relaxations from its two sides gave the structures before and after it. Those could stop at 0.05 eV/Å, so either may be a shelf and no true minimum.", "top_above_the_reactants_eV": {"covered": {"rev-vdW-DF2": 0.49, "r²SCAN+rVV10": 0.59, "optB88-vdW": 0.51, "RPBE": -0.31, "range": "0.90 eV, 189% of their mean size (0.10 eV without RPBE)"}, "clean": {"rev-vdW-DF2": 0.71, "r²SCAN+rVV10": 0.74, "optB88-vdW": 0.68, "RPBE": 0.64}}, "top_above_the_free_molecule_eV": {"covered": {"rev-vdW-DF2": -1.79, "r²SCAN+rVV10": -2.26, "optB88-vdW": -2.07, "RPBE": 2.63, "range": "4.89 eV, 224% of their mean size (0.47 eV without RPBE)", "signs": "differ, but only by RPBE's"}, "clean": {"rev-vdW-DF2": -3.97, "r²SCAN+rVV10": -4.54, "optB88-vdW": -4.01, "RPBE": 0.21}}, "rise_of_the_top_from_the_clean_face_eV": {"rev-vdW-DF2": 2.17, "r²SCAN+rVV10": 2.28, "optB88-vdW": 1.94, "RPBE": 2.42, "range": "0.48 eV, 22% of their mean size (0.34 eV without RPBE)", "signs": "agree"}, "entrance": "PET-MAD pressed the molecule through the layer onto the slab and lifted it off in several ways, and DFT relaxed only the highest point of the lowest one or two, with the height of its centre held and springs that keep its bonds from stretching far, which can raise it. A point whose layer then moved by over 0.8 Å is passed over, so the easiest way in may be lower. It lay 4.7 Å from the slab, and at -0.28 eV against the free molecule in rev-vdW-DF2. So no clear barrier over the gas was seen, but the potential may hide one further in.", "rates": {"about": "By transition-state theory, at kT/h over the highest in free energy of the top and the two sides, with no tunnelling, diffusion or count of equivalent paths. Where two fragments meet, a constant is per site, and is to be multiplied by both coverages. The adsorbate's atoms vibrate harmonically on a rigid slab, with imaginary modes and those under 50 cm⁻¹ raised to that, which understates the entropy of what is loosely bound. They leave out the layer's own vibrations and the entropy of its arrangements. The products apart have no energy here, so no rise to them is counted.", "°C": [200, 300, 400], "forward": {"rev-vdW-DF2_zero_point_change_to_the_top_eV": -0.04, "rev-vdW-DF2_prefactor_over_the_top_at_300_°C_per_s": "2.9e+13", "log10_rate_constant_per_s": {"rev-vdW-DF2": [8.6, 9.5, 10.2], "r²SCAN+rVV10": [7.6, 8.6, 9.4], "optB88-vdW": [8.3, 9.3, 10.0], "RPBE": [13.0, 13.1, 13.1], "range": [5.4, 4.5, 3.7], "range_without_RPBE": [1.0, 0.9, 0.8]}}, "from_the_gas": {"about": "Of an ideal gas that is trapped at every collision, and then either leaves or takes this step, on 15 sites a nm². It assumes a free way to where the path begins, which may be a ready hole in the layer, so the real chance may be orders of magnitude lower.", "collisions_per_site_and_s_at_10_Pa": [4500.0, 4100.0, 3700.0], "log10_chance_per_collision_if_the_way_in_is_free": {"rev-vdW-DF2": [0.0, 0.0, 0.0], "r²SCAN+rVV10": [0.0, 0.0, 0.0], "optB88-vdW": [0.0, 0.0, 0.0], "RPBE": [-44.3, -38.7, -34.7], "range": [44.3, 38.7, 34.7], "range_without_RPBE": [0.0, 0.0, 0.0]}}}, "in_rev-vdW-DF2": {"apart": {"Mo((CH3)3CN)2(N(CH3)2)2*": "Mo to 4 Mo; N to 1 Mo (×4); C to 1 Mo"}, "along_the_path": {"before": {"eV_against_the_top_on_the_structures_mesh": -0.12, "parting_Mo1–N43_Å": 2.09, "bonded": "Mo to 3 Mo; C to 1 Mo; N to 1 Mo (×3)"}, "top": {"eV_against_the_top_on_the_structures_mesh": 0.0, "parting_Mo1–N43_Å": 2.25, "bonded": "Mo to 3 Mo; C to 1 Mo; N to 1 Mo (×2); N to 2 Mo"}, "after": {"eV_against_the_top_on_the_structures_mesh": -0.42, "parting_Mo1–N43_Å": 3.17, "bonded": "Mo to 3 Mo; N to 1 Mo (×2); N to 2 Mo"}}, "at_the_top": {"bonds_to_the_slab_Å": {"Mo1–Mo(s)": [2.73, 3.03, 3.04], "C21–Mo(s)": [2.67], "N29–Mo(s)": [2.14], "N34–Mo(s)": [2.2], "N43–Mo(s)": [2.33, 2.56]}, "own_bonds_Å": {"C2–C6": 1.55, "C6–C7": 1.55, "C6–C11": 1.54, "Mo1–N15": 1.82, "C6–N15": 1.45, "C16–C20": 1.54, "C20–C21": 1.52, "C20–C25": 1.54, "Mo1–N29": 1.92, "C20–N29": 1.49, "Mo1–N34": 2.12, "C30–N34": 1.46, "N34–C35": 1.47, "Mo1–N43": 2.25, "C39–N43": 1.48, "N43–C44": 1.48}, "bader_charge_e": -1.02, "bader_charges_e": {"Mo1": 1.63, "C2": 0.02, "C6": 0.39, "C7": 0.02, "C11": 0.03, "N15": -1.05, "C16": 0.01, "C20": 0.35, "C21": -0.07, "C25": 0.02, "N29": -1.13, "C30": 0.31, "N34": -1.08, "C35": 0.3, "C39": 0.27, "N43": -1.09, "C44": 0.26}, "work_function_eV": {"the_layer_alone": 3.22, "with_it": 2.92}, "wavenumbers_cm-1": "36i 43 67 75 83 103 107 116 126 139 157 160 178 183 196 206 212 218 223 234 245 251 258 259 267 274 280 294 301 304 321 322 342 354 362 369 374 385 403 419 470 480 482 489 514 528 538 540 594 772 784 874 880 881 888 903 916 923 928 931 987 988 1001 1004 1010 1016 1047 1050 1063 1088 1096 1110 1121 1140 1163 1168 1171 1175 1188 1199 1202 1271 1326 1333 1337 1345 1349 1355 1367 1374 1382 1383 1392 1393 1400 1403 1409 1414 1422 1423 1429 1431 1432 1435 1436 1442 1446 1450 1456 1462 1488 2705 2795 2823 2835 2854 2858 2898 2915 2925 2928 2936 2936 2940 2946 2950 2971 2973 2978 2991 2991 2995 3002 3005 3013 3019 3022 3028 3035 3054 3070", "to_the_nearest_spectators_Å": ["H32–H(l) 1.83", "H37–H(l) 1.96", "H24–H(l) 2.09"], "structure_Å": "Mo1 0.00 0.00 2.41; C2 -0.15 -2.47 5.67; H3 0.86 -2.82 5.43; H4 -0.38 -2.77 6.71; H5 -0.86 -2.99 5.01; C6 -0.27 -0.93 5.54; C7 -1.62 -0.52 6.16; H8 -2.46 -1.04 5.68; H9 -1.63 -0.78 7.23; H10 -1.79 0.57 6.08; C11 0.86 -0.28 6.36; H12 0.77 0.82 6.34; H13 1.84 -0.56 5.96; H14 0.81 -0.61 7.41; N15 -0.19 -0.46 4.17; C16 -0.82 2.71 4.27; H17 -1.81 2.75 3.80; H18 -0.70 1.74 4.75; H19 -0.78 3.50 5.04; C20 0.29 2.94 3.24; C21 -0.02 4.28 2.57; H22 -0.19 5.08 3.30; H23 -0.96 4.19 1.97; H24 0.84 4.59 1.93; C25 1.64 3.03 3.96; H26 1.84 2.11 4.53; H27 2.46 3.17 3.23; H28 1.65 3.88 4.66; N29 0.35 1.88 2.20; C30 2.03 -2.15 2.97; H31 1.92 -2.02 4.06; H32 3.03 -2.58 2.78; H33 1.24 -2.83 2.60; N34 1.94 -0.85 2.30; C35 2.98 -0.02 2.93; H36 2.85 0.00 4.03; H37 2.95 1.00 2.54; H38 3.97 -0.46 2.70; C39 -2.37 -2.08 2.69; H40 -2.13 -2.02 3.76; H41 -3.44 -2.34 2.57; H42 -1.76 -2.89 2.25; N43 -2.07 -0.80 2.01; C44 -2.87 0.24 2.71; H45 -2.56 1.24 2.37; H46 -3.95 0.13 2.48; H47 -2.72 0.17 3.80; Mo(s) -0.91 -0.86 -0.01; Mo(s) 0.95 1.79 0.14; Mo(s) 1.79 -0.80 0.10; Mo(s) -0.02 4.36 -0.10; Mo(s) -3.57 -0.73 -0.06; H(l) 2.81 -4.19 1.94; H(l) 4.07 2.44 1.85; H(l) 2.90 4.96 1.98"}}, "notes": ["Where a top lies below the reactants or the products, the barrier is only the rise to the higher of those.", "In RPBE the reactant lies above the free molecule at this structure, so barriers and rates from that state mean little there."], "run_times": ["a search for a fragment's layers with the learned potential PET-MAD (233 atoms): 8,988 s on 16 vCPUs (AMD EPYC).", "anneals by molecular dynamics, and relaxations with a learned potential, and not DFT (142 atoms): 58 s on one shared H100.", "relaxations with a learned potential, and not DFT (142 atoms): 1 s on one shared H100.", "rev-vdW-DF2 relaxation of a slab in our DFT code, 4 runs (142 atoms): 191 to 238 s each on 16 vCPUs (AMD EPYC).", "rev-vdW-DF2 single point on a slab in our DFT code, with a search for lower electronic states, 2 runs (142 atoms): 90 to 806 s each on 16 vCPUs (AMD EPYC).", "a search for a fragment's poses with the learned potential PET-MAD (147 atoms): 1,526 s on 16 vCPUs (AMD EPYC).", "a search for a step's saddles with the learned potential PET-MAD, 2 runs (147 to 189 atoms): 1,237 to 4,339 s each on 16 vCPUs (AMD EPYC, Intel Xeon).", "a search for a fragment's poses among spectators with the learned potential PET-MAD (189 atoms): 2,797 s on 16 vCPUs (AMD EPYC).", "rev-vdW-DF2 search for a saddle and its ends in our DFT code, with the learned potential PET-MAD choosing the steps (189 atoms): 3,606 s on 16 vCPUs (Intel Xeon).", "a run of our DFT code that needed more memory, 2 runs (142 to 189 atoms): 403 to 438 s each on 16 vCPUs (AMD EPYC).", "rev-vdW-DF2 single point on a slab in our DFT code, with a search for lower electronic states, 2 runs (142 to 189 atoms): 542 to 548 s each on 32 vCPUs (AMD EPYC).", "r²SCAN+rVV10 single point on a slab in our DFT code, with a search for lower electronic states, 2 runs (142 to 189 atoms): 502 to 564 s each on 16 vCPUs (AMD EPYC).", "optB88-vdW single point on a slab in our DFT code, with a search for lower electronic states, 2 runs (142 to 189 atoms): 176 to 437 s each on 16 vCPUs (AMD EPYC, Intel Xeon).", "RPBE single point on a slab in our DFT code, with a search for lower electronic states, 2 runs (142 to 189 atoms): 120 to 164 s each on 16 vCPUs (AMD EPYC).", "rev-vdW-DF2 force constants of an adsorbate by finite differences in our DFT code, 8 runs (189 atoms): 1,725 to 5,081 s each on 16 vCPUs (AMD EPYC, Intel Xeon)."]}